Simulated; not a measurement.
{"formula": "Zr2Co3Ni", "space_group": "R-3m", "property": "Bader charges", "method": {"name": "r²SCAN, with Bader's analysis of the density", "program": "our DFT code", "known_error": "In our tests on over 100 crystals, our DFT code's and VASP's mean charges of an element differed by 0.01 e in the median, and by about 0.3 e at most, in perchlorates, where our DFT code's match a calculation with all the electrons."}, "notes": ["A Bader charge is not an oxidation state: in a salt it's usually smaller, and in an alloy it also counts how the atoms share the space.", "Our own script averages the atoms' charges, and gives any maximum of the density on a bond between two like atoms of a non-metal or metalloid to those atoms.", "Electrons between the atoms, as in an electride, count as an atom's unless the density has a maximum there.", "The remaining notes are on the crystal's structure and ground state.", "r²SCAN puts the magnetic metals Cr, Fe and Co too low in energy beside many of their compounds, so one that has been made can seem unstable, most of all where that element is among its competing phases.", "r²SCAN can give a metal moments that are too large, or that the real one lacks, and can choose the wrong order."], "structure": {"cell": {"a": 4.823, "c": 12.519}, "sites": [["Zr", "6c", 0, 0, 0.3804], ["Co", "9d", 0.5, 0, 0.5], ["Ni", "3a", 0, 0, 0]], "relaxed_in": "r²SCAN", "starting_structure": "a calculated one from the Alexandria database"}, "values": {"mean_charges_e": {"Zr": 1.4, "Co": -0.65, "Ni": -0.87}, "mean_basin_volumes_Å3": {"Zr": 13.9, "Co": 14.0, "Ni": 14.5}}, "ground_state": {"method": "r²SCAN", "program": "our DFT code", "energy_above_hull_meV_per_atom": 36, "magnetic_order": "ferromagnetic"}, "run_times": {"this_property": ["Our DFT code, r²SCAN single point with Bader charges (6 atoms, 1,200 k-points, spin-polarised): 81 s on 4 vCPUs (AMD EPYC)."]}}